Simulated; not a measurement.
{"film": "amorphous In–Ga–Zn oxide (In:Ga:Zn = 1:2:1)", "defect": "one added H", "method": "Plane-wave PAW DFT in VASP 6.6.1, with the potentials In_d, Ga_d_GW, Zn, O and H, at 450 eV, in a periodic amorphous cell of about 72 metal atoms, made self-consistent at the one k-point (¼, ¼, ¼). Each run begins with a rough one in PBEsol, which in a charged cell gives a BRMIX warning, as it starts from neutral atoms. Every run is a single point at a structure that r²SCAN relaxed in our DFT code, in a cell that a learned potential had quenched. A defect's structure is a minimum from a search about one site. It needn't be the lowest there, nor its charge the stable one. The cell has one defect for about 100 O, and a uniform background cancels any charge. Its O are matched to the perfect film's by the least movement, which also names any vacant site, and a distance from the defect is from the nearest of that site and its H. r²SCAN and LAK are meta-GGAs, and HSE06 is a screened hybrid. A quadrupole coupling, as NMR sees it, is C_Q = eQV_zz/h, where V_zz is the largest principal value in size of the electric field gradient at the nucleus, with the atoms at rest and no spin. η is that tensor's asymmetry, from 0 to 1, and near 1 the sign of C_Q means little. Q is 2.85783 for ²H, −25.58 for ¹⁷O, 772 for ¹¹⁵In, 107 for ⁷¹Ga and 122 for ⁶⁷Zn, in mb (Pyykkö, Mol. Phys. 116, 1328, 2018), the last good to 8%. The cores are frozen, so their polarisation is left out. The atoms described are any H, any hydroxyl's O, the nearest metal to any H on metal and, where electrons are trapped, the nearby metal or pair of metals whose spheres gain most s electrons in r²SCAN. Beside an H, those must also match the metals that hold the electrons in our DFT code. If that leaves no O or no metal, the most changed one is added, which is that within 4 Å whose 1s level the defect moves most, up or down. In, Ga and Zn count as bonded to O within 2.65, 2.35 and 2.5 Å, and to H within 2.45, 2.2 and 2.25, and H to O within 1.3.", "film's_making": "The film is modelled by 8 cubic, periodic and stoichiometric cells of 171 atoms, with no surface and no hydrogen of their own. A learned potential cooled each from a melt, at 10 K/ps from 1,900 to 700 K, at no pressure. r²SCAN relaxed the cells to zero pressure, though a cube keeps a shear stress of about 1 GPa, and aged them: it put a vacancy (neutral, and +2) or a proton at each O, or a hydride beside each metal atom, relaxed, undid that and relaxed again, and kept any form that was over 0.04 eV lower with no O–O or metal–metal bond. A wider search can still find lower ones. A sputtered or ALD film isn't made so, and its structure may differ.", "known_errors": "Against PySCF's r²SCAN with all electrons in 11 small molecules, the gradients at In, Ga and Zn were on average 10 to 12% too small with the usual potentials, and 2 to 4% with semicore ones, which free the next s and p shells. With either they were about 4% too small at O, and 3% too large at H. In four cells of amorphous InGaZnO₄, semicore potentials raised In's by 10%, Ga's by 9% and Zn's by 4%. No value here is corrected for that. In five defects' cells with the usual potentials, a cutoff of 600 eV or four k-points moved an element's in r²SCAN by under 1% on average. No larger cell was tried, and no second code has repeated a film.", "lab_check": "Against seven measured couplings of Zn, Ga and O in crystalline oxides and hydroxides, r²SCAN's median miss was 20%, which misses our bar of 15%, LAK's 20% and HSE06's 18%. r²SCAN's were 20 to 26% too small at three Ga, 43% at the one Zn, and up to 17% too large at three O. With semicore potentials, which we tried afterwards, its median miss was 18%. We found none at In or H, or in a film.", "series": "Quadrupole couplings: added H atoms in amorphous In–Ga–Zn oxide (In:Ga:Zn = 1:2:1)", "cell": {"name": "cell 3, site 106", "atoms_with_no_defect": "In18 Ga36 Zn18 O99", "side_Å": 12.83, "film's_density_g/cm³": 5.66}, "charge": "−1", "hydrogen_is": "H on metal", "atoms_within_4_Å_of_the_defect_or_described_below,_by_their_numbers_in_this_cell,_xyz_in_Å": "H 171: 0.00 0.00 0.00; Zn 68: 0.54 0.79 1.30; In 8: 0.76 -1.09 -1.39; O 156: -1.61 1.47 -0.81; O 108: 2.09 -1.55 0.25; O 97: -0.48 -2.55 -0.42; O 131: -0.15 -1.49 2.36; O 106: 1.24 2.52 0.18; In 2: 0.10 2.33 -1.64; Ga 36: -2.23 0.05 -1.77; O 72: 1.37 0.76 -2.40; In 13: -1.83 -1.92 1.14; O 103: -0.72 1.58 2.49; O 144: -0.94 -0.85 -2.81; O 111: 2.26 0.65 2.19; Ga 34: 1.29 -2.46 1.72; O 86: -3.09 -1.14 -0.67; O 166: -2.90 -0.37 1.95; Ga 22: 3.07 2.30 0.20; Ga 20: 3.48 -0.72 1.52; In 15: -2.40 2.99 0.54; O 76: 2.05 -2.34 -2.46", "about_this_form": ["This form came from a search for H on metal, which usually isn't the lowest at this charge: in r²SCAN a hydroxyl beside a metal–metal bond is often lower."], "nuclei": [{"nucleus": "²H of atom 171", "is": "an H on metal", "neighbours_(and_how_many_O_each_metal_has)": "Zn at 1.61 Å (3 O), In at 1.92 Å (5 O); nearest O at 2.33 and 2.62 Å", "C_Q_MHz": {"r²SCAN": 0.074, "LAK": 0.076, "HSE06": 0.077}, "η": {"r²SCAN": 0.12, "LAK": 0.11, "HSE06": 0.14}}, {"nucleus": "¹⁷O of atom 156", "is": "the most changed O within 4 Å", "neighbours_(and_how_many_O_each_metal_has)": "Ga at 1.82 Å (4 O), In at 2.09 Å (6 O), In at 2.18 Å (5 O)", "from_the_defect_Å": 2.33, "in_the_perfect_film": "Ga at 1.91 Å (4 O), Zn at 2.19 Å (5 O), In at 2.19 Å (6 O), In at 2.29 Å (6 O)", "moved_from_there_Å": 1.39, "in_the_perfect_film_in_r²SCAN": {"C_Q_MHz": -3.96, "η": 0.67}, "C_Q_MHz": {"r²SCAN": 5.43, "LAK": 5.13, "HSE06": 5.66}, "η": {"r²SCAN": 0.83, "LAK": 0.88, "HSE06": 0.8}}, {"nucleus": "⁶⁷Zn of atom 68", "is": "the nearest metal to an H on metal", "neighbours": "O at 1.91, 1.94 and 2.18 Å; H at 1.61 Å; nearest metal Ga at 3.14 Å", "from_the_defect_Å": 1.61, "in_the_perfect_film": "O at 1.94, 1.97, 2.19, 2.25 and 2.35 Å; nearest metal Ga at 3.19 Å", "moved_from_there_Å": 0.15, "in_the_perfect_film_in_r²SCAN": {"C_Q_MHz": -18.0, "η": 0.49}, "C_Q_MHz": {"r²SCAN": 24.1, "LAK": 24.8, "HSE06": 25.0}, "η": {"r²SCAN": 0.31, "LAK": 0.33, "HSE06": 0.33}}], "other_atoms_within_4_Å": {"columns": "the atom (and its neighbours), its distance from the defect in Å, C_Q in MHz in the perfect film in r²SCAN, the same here in r²SCAN, LAK and HSE06, and η here in r²SCAN", "rows": ["In 8 (5 O and 1 H, was 6 O) 1.92 95 109 109 115 0.83", "O 108 (In2Ga2) 2.62 2.00 -2.79 -2.75 -2.83 0.98", "O 97 (In2Ga) 2.63 3.75 3.66 3.44 3.83 0.44", "O 131 (InGaZn, was InGaZn2) 2.80 1.60 3.06 2.91 3.19 0.48", "O 106 (InGa2Zn) 2.81 2.51 -2.35 -2.26 -2.44 0.96", "In 2 (6 O) 2.85 -153 148 147 156 0.65", "Ga 36 (4 O) 2.85 22.3 10.0 10.1 10.4 0.75", "O 72 (In3Zn) 2.86 -2.94 -2.94 -2.72 -3.13 0.54", "In 13 (6 O) 2.89 268 292 290 305 0.71", "O 103 (Ga2Zn, was InGa2Zn) 3.04 2.22 4.44 4.15 4.63 0.42", "O 144 (InGaZn2) 3.08 -2.24 -2.90 -2.85 -2.92 0.69", "O 111 (Ga2Zn) 3.21 5.34 5.15 4.89 5.26 0.61", "Ga 34 (4 O) 3.27 16.9 -14.7 -14.5 -15.2 0.98", "O 86 (InGa2) 3.36 5.03 5.24 4.96 5.41 0.55", "O 166 (In2Ga2) 3.51 3.27 3.34 3.13 3.46 0.54", "Ga 22 (4 O) 3.84 18.7 18.3 18.3 18.6 0.48", "Ga 20 (6 O) 3.86 17.1 13.5 13.5 13.9 0.61", "In 15 (5 O, was 6 O) 3.87 -406 -353 -350 -374 0.86", "O 76 (In2GaZn) 3.96 3.08 2.85 2.63 3.04 0.11"]}, "run_times": ["r²SCAN ground state, with core levels and field gradients, in VASP, 2 runs (171 to 172 atoms): 574 to 829 s each on 16 vCPUs (Intel Xeon).", "LAK ground state, with core levels and field gradients, in VASP (172 atoms): 1,162 s on 16 vCPUs (AMD EPYC).", "HSE06 ground state, with core levels and field gradients, in VASP (172 atoms): 3,730 s on 16 vCPUs (AMD EPYC)."]}